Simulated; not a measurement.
{"formula": "K3Nb3O6(BO3)2", "space_group": "P31m", "property": "Seebeck coefficient against doping and temperature", "of": {"carriers": "holes"}, "method": {"name": "Boltzmann equation at a constant relaxation time, on r²SCAN's bands with spin–orbit coupling", "program": "The DFT code and BoltzTraP2 26.3.1", "known_error": "In our only tests with gaps over 1 eV in r²SCAN, on three oxides and TiCoSb, whose gaps reach 2.2 eV, it fell short of all 14 measured coefficients, typically by a third."}, "notes": ["BoltzTraP2 interpolated the bands from 107 k-points that symmetry leaves distinct, and misses further points near the edges by about 2 meV.", "Each mass is that of one parabolic band with as many holes and the same conductivity or Seebeck coefficient.", "The values without an axis are for grains of all orientations side by side.", "While one sign of carrier conducts, the coefficient depends on how the relaxation time changes with energy, and not on its length. The second set of values has scattering in proportion to the density of states, which in doped crystals missed measurements by more, nearly always falling short, and sometimes had the wrong sign.", "Doping only moves the Fermi level in the static crystal's bands, which is crude at 10²¹ per cm³. Phonon drag and polarons are left out, and whether the crystal can be so doped or so heated isn't calculated.", "The remaining notes are on the crystal's structure and ground state.", "The gap in r²SCAN is typically 20 to 30% too narrow, by our tests."], "caution": "Some of these results are doubtful; see the notes after them.", "values": {"net_doping_per_cm3": [1e+18, 1e+19, 1e+20, 1e+21], "seebeck_coefficient_microvolt_per_K": {"300 K": [791, 593, 396, 210], "600 K": [886, 687, 489, 294], "900 K": [922, 724, 526, 328]}, "seebeck_coefficient_with_scattering_by_density_of_states_microvolt_per_K": {"300 K": [723, 525, 330, 162], "600 K": [887, 689, 492, 305], "900 K": [953, 755, 557, 362]}, "seebeck_coefficient_by_axis_microvolt_per_K": {"a": {"300 K": [764, 565, 368, 180], "600 K": [858, 660, 462, 268], "900 K": [899, 700, 502, 305]}, "c": {"300 K": [892, 694, 495, 291], "600 K": [930, 732, 533, 333], "900 K": [952, 754, 555, 355]}}, "conductivity_over_relaxation_time_1e18_per_ohm_m_s": {"300 K": [0.0034, 0.034, 0.33, 3.0], "600 K": [0.0027, 0.027, 0.27, 2.6], "900 K": [0.0027, 0.027, 0.27, 2.7]}, "conductivity_over_relaxation_time_by_axis_1e18_per_ohm_m_s": {"a": {"300 K": [0.004, 0.04, 0.39, 3.3], "600 K": [0.0025, 0.025, 0.25, 2.4], "900 K": [0.0022, 0.022, 0.22, 2.2]}, "c": {"300 K": [0.0022, 0.022, 0.22, 2.4], "600 K": [0.0031, 0.031, 0.31, 3.2], "900 K": [0.0036, 0.036, 0.36, 3.7]}}, "fermi_level_below_the_valence_band_top_eV": {"300 K": [-0.18, -0.12, -0.06, 0.01], "600 K": [-0.41, -0.29, -0.17, -0.05], "900 K": [-0.66, -0.48, -0.3, -0.12]}, "conductivity_mass_in_electron_masses": {"300 K": [8.4, 8.4, 8.5, 9.4], "600 K": [11, 11, 11, 11], "900 K": [11, 11, 11, 11]}, "seebeck_mass_in_electron_masses": {"300 K": [10, 10, 10, 10], "600 K": [10, 10, 10, 10], "900 K": [9.2, 9.3, 9.2, 9.2]}, "highest_power_factor_over_relaxation_time_1e10_W_per_m_K2_s": {"300 K": 13, "600 K": 23, "900 K": 29}, "doping_at_that_power_factor_per_cm3": {"300 K": 1e+21, "600 K": 1e+21, "900 K": 1e+21}, "seebeck_coefficient_at_that_power_factor_microvolt_per_K": {"300 K": 210, "600 K": 294, "900 K": 328}, "gap_of_these_bands_eV": 2.93}, "structure": {"cell": {"a": 8.802, "c": 3.954}, "sites": [["K", "3c", 0.4039, 0, 0], ["Nb", "3c", 0.7538, 0, 0.4809], ["B", "2b", "1/3", "2/3", 0.5172], ["O", "3c", 0.1796, 0, 0.5126], ["O", "3c", 0.7379, 0, 0.0157], ["O", "6d", 0.1879, 0.6847, 0.5177]], "relaxed_in": "r²SCAN", "starting_structure": "a calculated one from the Materials Project"}, "ground_state": {"method": "r²SCAN", "program": "dft", "energy_above_hull_meV_per_atom": 0, "magnetic_order": "none"}, "notes_on_the_results": {"notes": ["The holes are so heavy that they may hop rather than move in bands, which the calculation assumes.", "The bands have a gap of 2.93 eV, against a gap of 2.93 eV without spin–orbit coupling.", "Within 0.3 eV of their top, the valence bands have maxima at A (one valley), at A (one valley, shared by 2 bands, 0.04 eV lower), at L (3 valleys, in one spin–orbit branch, 0.06 eV lower), at a point near k = (0.33, 0.33, 0.45) (2 valleys, 0.09 eV lower) and further off at other points. Here k is in the reciprocal axes of the conventional cell. Valleys with a barrier of under 15 meV between them count as one. Where the coupling parts the spins, a valley that is named for a point may lie beside it.", "The highest power factor is sought among the dopings of 10¹⁷ to 10²¹ per cm³ that give the coefficient the carriers' own sign, and leave the Fermi level within 0.5 eV of the gap. At 300, 600 and 900 K it is still rising at one of those limits."]}, "run_times": {"this_property": ["r²SCAN+SOC single point with band energies, 3 runs (20 atoms, 54 k-points): from 12 s (bands at 3 k-points) to 56 s (bands at 107 k-points) on 16 vCPUs (AMD EPYC), summing to 90 s.", "BoltzTraP2, band interpolation and Boltzmann transport (20 atoms, 36 bands, 107 irreducible k-points): 9 s on 4 vCPUs (AMD EPYC).", "BoltzTraP2, band interpolation and search for valleys (20 atoms, 36 bands, 107 irreducible k-points): 3 s on 4 vCPUs (AMD EPYC).", "Together these used 25 vCPU-minutes."]}}